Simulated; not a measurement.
{"subject": "A step of wet etching: the Al–N bond of AlCl₂(H₂O)–NHAl(OH)₂(H₂O), attacked in water by OH⁻, with 3 further water molecules", "context": "The cluster is a free molecule that stands for one site of AlN, with no lattice to hold it. A metal starts with at most four neighbours here, fewer than it has in many solids, and so may react far more easily than its film. Its levels include its uptake of water, which is taken to be fast, so they aren't like for like with a nonmetal's. It can take up only the case's own few waters, which it shares with any second metal, so it may still have too few. The etchant is met in TMAH, KOH and ammonia baths. Clusters and etchants are crossed systematically, so this needn't be a workable etch, and one step's rate isn't a film's etch rate.", "cluster_smiles": "[OH][Al]([OH])(<-[OH2])[NH:2][Al:1](<-[OH2])([Cl])[Cl]", "etchant_smiles": "[OH-:3]", "numbered_atoms": "1 is the centre, 2 leaves it, and 3 or an atom like it attacks. Protons on N, O, S and halogens are free to move, so the names are of the starting forms.", "total_charge": -1, "method": {"search": "A learned potential (OrbMol-v2), with a correction for the solvent that we fitted to DFT, searched at random for the complexes, intermediates and saddles, with protons passing directly or by way of the other molecules. It kept only paths on which the named etchant breaks the named bond, though a water may bind the centre too, and which leave the cluster's other bonds whole. So an attack by another of the molecules, on another bond or on a capping group may be faster. It also left out structures with a further bridge to a metal, which can be much lower. Most of that search ran on a quicker network that we taught to copy the potential, which then refined the lowest. A second search tried more of the waters on each metal, and other ways of sharing them and their protons, at the minima and saddles of the likelier paths, and a third did so again at those that then seemed to decide the barrier. DFT converged those that seemed clearly lower, and ωB97M-V chose among them. B3LYP-D4 binds each of a metal's ligands about 10 kJ/mol more weakly than ωB97M-V. That, and its liking for H₃O⁺, were then allowed for in choosing those forms, the paths and the side wells. All structures are closed shells, so no path by way of radicals, or of the solid's own electrons and holes, was searched.", "structures_and_vibrations": "B3LYP-D4 in PySCF, in a C-PCM continuum of water with SMD's radii (but at least 2 Å for metals), then converged the lowest candidates, followed each saddle downhill to both its ends by relaxations in short steps, and gave the vibrations, by differences of its forces. Its basis is def2-SVP on H to F, and def2-TZVP on heavier atoms without the main groups' f functions, with diffuse functions on N, chalcogens and halogens. Every structure, vibration and energy here is from DFT or beyond. ", "energies": "Final energies are single points by PySCF, in the def2-TZVPD basis with density fitting, in SMD's continuum of water at 25 °C, with SMD18's radii for Br and I and at least 2 Å for each metal. Elements past Kr have def2's scalar-relativistic core potentials, and there is no other relativity, no spin–orbit coupling and no counterpoise correction. The second continuum is C-PCM, with 1.2 times the van der Waals radii (1.32 Å for H, and at least 2.4 Å for metals) and no surface tensions. The values in a vacuum are on the same structures. There most ions with two or more negative charges don't bind their last electrons, which only the basis holds in. CCSD(T) is a composite estimate of its basis limit in a vacuum, with ωB97M-V's solvation energy added: Hartree–Fock in quadruple zeta, MP2's correlation extrapolated from triple and quadruple zeta (both by PySCF), and Psi4's DLPNO-CCSD(T) less its local MP2 in triple zeta, with its normal cut-offs, but for a tight one on pairs and looser ones on triples. The bases are jun-cc-pV(n+d)Z for H, B to F and Al to Cl, cc-pwCVnZ for the d block, and aug-cc-pwCVnZ less its highest diffuse shell for the heavier p block, with core potentials from Cu on. The d block's outer cores and the heavier p block's d shells are correlated, and other cores are frozen. On 14 small reactions of ours, the local approximation was 0.014 eV (0.6% of their mean size) from canonical CCSD(T) on average, and at most 0.04 eV (3%), and bound every complex a little too weakly.", "charges_and_bond_orders": "Charges, Wiberg's bond orders (both in intrinsic atomic orbitals) and frontier levels are ωB97M-V's in SMD. Atoms are numbered by their lines in that point's own structure, and angles are in degrees.", "free_energies": "A free energy adds to each method's energy the zero-point and thermal terms of a rigid rotor and harmonic oscillator, with Grimme's free-rotor entropy for soft modes, at 1 mol/L. Each state is the lowest arrangement that was found for it, with no symmetry number or entropy of conformers, so values are for one bond. Changes of conformer and of hydrogen bonds, the moves of protons away from an intermediate's centre or within the reactants' and products' complexes, and a metal's uptake of water are all taken to be fast.", "barriers_and_rates": "The barrier is the largest rise in free energy along the path, from the separate reactants, their complex, or any intermediate that is reached before that rise's top. B3LYP-D4, with estimated thermal terms, judges which minima off the path are so reached. But where such a minimum seemed deep enough to raise the barrier, and its way in lay within about 30 kJ/mol of that top, ωB97M-V at 25 °C settles it for all methods. Every method's barrier is along the path that is lowest by ωB97M-V, which needn't be its own lowest. Rates are Eyring's, with no tunnelling or recrossing. The continuum is that of pure water at 25 °C at every temperature, which is a rough stand-in for a hot or concentrated bath, and its own entropy is counted in the energy. Bringing molecules together costs a gas's entropy here, so a barrier from the separate reactants probably grows too fast with temperature, by roughly 15 kJ/mol in 100 K, and these rates give no reliable activation energy."}, "known_errors": "These calculations missed their check against measurements, in every method. On 31 measured rates of molecules in water, ωB97M-V's barriers are 13 kJ/mol (17%) off on average, which is over a hundredfold in rate. It orders 49 of 53 clearly different pairs of molecules' rates rightly, but its differences are about as far off as the measured ones are large. Against 19 etch rates of Si, Ge and their compounds, each taken as one site's barrier, it's 27 kJ/mol (30%) off, and orders only 16 of 21 clear pairs rightly, so it doesn't predict selectivities. Its 22 activation energies are 30 kJ/mol (51%) too low on average. No molecule tested an oxidation, fluoride's attack on Si, or any bond of Si or Ge but Si–O, and nothing tested HfO₂, ZrO₂, a low-k film or any III–V compound but AlN. For metals, ωB97M-V's barriers are 15 kJ/mol (29%) too low on average for eight exchanges on dissolved Al and Ga. Against nine etch rates of metals' oxides they are 44 (54%) too low, and order only 8 of 14 clear pairs rightly. Water's own path also runs in such a bath, so a barrier above water's doesn't mean that this etchant slows the step. In our own tests, three new searches in place of the one, with an earlier and less thorough way of following them up, moved 102 barriers by 4 kJ/mol (6%) on average, 13 of them by over 10, and by at most 26. Converging and vibrating the structures again in a triple-zeta basis on every atom moved 21 smaller cases' barriers by 1.2 kJ/mol (1.4%) on average, and by at most 4. The forces leave out the grid's response. Adding it, on a finer grid, moved 34 structures' free energies by 0.3 kJ/mol on average (0.4% of a typical barrier), and by at most 3.", "separate_reactants": {"about": "The zero of every level is the cluster alone at 1 mol/L, and the etchant together with its waters at 1 mol/L, each in the continuum. The cluster's form has NH₂(Al)(Al) and OH(Al) in place of the named form's NH(Al)(Al) and OH₂(Al), since none was found that is clearly lower by ωB97M-V. Its metal has taken up no more water there, so the other levels include any that it then binds.", "cluster": {"centre": "Al6", "centre's_charge": 1.25, "centre's_neighbours": [{"atoms": "Al6–N5", "group": "NH₂(Al), which leaves", "length_ang": 1.907, "bond_order": 0.47, "charge": -1.07, "hydrogen_bonds_accepted": 0}, {"atoms": "Al6–O7", "group": "OH", "length_ang": 1.756, "bond_order": 0.56, "charge": -0.91, "hydrogen_bonds_accepted": 1, "angle_from_the_leaving_atom": 103}, {"atoms": "Al6–Cl8", "group": "Cl", "length_ang": 2.163, "bond_order": 0.81, "charge": -0.47, "hydrogen_bonds_accepted": 0, "angle_from_the_leaving_atom": 110}, {"atoms": "Al6–Cl9", "group": "Cl", "length_ang": 2.163, "bond_order": 0.79, "charge": -0.47, "hydrogen_bonds_accepted": 0, "angle_from_the_leaving_atom": 108}], "highest_filled_eV": -10.678, "lowest_empty_eV": 0.394}, "etchant_with_its_waters": {"molecules": "OH⁻ + 3 H₂O", "highest_filled_eV": -9.85}}, "mechanism": "hydrolysis, in which the metal's uptake of water isn't counted as a step of its own", "lowest_path_found": [{"point": "the reactants' complex", "molecules": "Al₂H₈NO₅Cl₂⁻ + 3 H₂O", "free_energy_at_25_C_kJ_per_mol": {"ωB97M-V": -59.2, "PBE0-D3(BJ)": -52.7, "r²SCAN-D4": -59.1, "LC-ωPBE-D3(BJ)": -48.3, "ωB97M-V in C-PCM": -79.5}, "energy_without_thermal_terms_by_ωB97M-V_kJ_per_mol": -154.2, "centre": "Al6", "centre's_charge": 1.22, "centre's_neighbours": [{"atoms": "Al6–N5", "group": "NH₂(Al), which leaves", "length_ang": 1.934, "bond_order": 0.45, "charge": -1.05, "hydrogen_bonds_accepted": 0}, {"atoms": "Al6–O7", "group": "OH", "length_ang": 1.779, "bond_order": 0.58, "charge": -0.94, "hydrogen_bonds_accepted": 1, "angle_from_the_leaving_atom": 133}, {"atoms": "Al6–Cl8", "group": "Cl", "length_ang": 2.407, "bond_order": 0.55, "charge": -0.61, "hydrogen_bonds_accepted": 0, "angle_from_the_leaving_atom": 88}, {"atoms": "Al6–Cl9", "group": "Cl", "length_ang": 2.22, "bond_order": 0.73, "charge": -0.51, "hydrogen_bonds_accepted": 0, "angle_from_the_leaving_atom": 109}, {"atoms": "Al6–O10", "group": "OH₂", "length_ang": 1.963, "bond_order": 0.34, "charge": -0.74, "hydrogen_bonds_accepted": 0, "angle_from_the_leaving_atom": 90}]}, {"point": "saddle 1", "what": "Between the two ends of its descents, Al6–N5 breaks.", "unstable_mode_per_cm": "90i", "that_mode_mostly_changes": ["N5–Al6"], "free_energy_at_25_C_kJ_per_mol": {"ωB97M-V": -20.5, "PBE0-D3(BJ)": -15.0, "r²SCAN-D4": -21.9, "LC-ωPBE-D3(BJ)": -8.5, "ωB97M-V in C-PCM": -49.9}, "energy_without_thermal_terms_by_ωB97M-V_kJ_per_mol": -97.8, "centre": "Al6", "centre's_charge": 1.21, "centre's_neighbours": [{"atoms": "Al6–N5", "group": "NH₂(Al), which leaves", "length_ang": 3.077, "bond_order": 0.09, "charge": -1.09, "hydrogen_bonds_accepted": 0}, {"atoms": "Al6–O7", "group": "OH", "length_ang": 1.772, "bond_order": 0.55, "charge": -0.92, "hydrogen_bonds_accepted": 1, "angle_from_the_leaving_atom": 74}, {"atoms": "Al6–Cl8", "group": "Cl", "length_ang": 2.189, "bond_order": 0.75, "charge": -0.5, "hydrogen_bonds_accepted": 0, "angle_from_the_leaving_atom": 79}, {"atoms": "Al6–Cl9", "group": "Cl", "length_ang": 2.227, "bond_order": 0.71, "charge": -0.52, "hydrogen_bonds_accepted": 0, "angle_from_the_leaving_atom": 177}, {"atoms": "Al6–O10", "group": "OH", "length_ang": 1.748, "bond_order": 0.6, "charge": -0.95, "hydrogen_bonds_accepted": 1, "angle_from_the_leaving_atom": 79}]}, {"point": "the products' complex", "molecules": "AlH₈NO₄ + AlH₄O₃Cl₂⁻ + H₂O", "free_energy_at_25_C_kJ_per_mol": {"ωB97M-V": -109.3, "PBE0-D3(BJ)": -91.7, "r²SCAN-D4": -111.3, "LC-ωPBE-D3(BJ)": -95.6, "ωB97M-V in C-PCM": -133.6}, "energy_without_thermal_terms_by_ωB97M-V_kJ_per_mol": -196.7, "centre": "Al6", "centre's_charge": 1.22, "centre's_neighbours": [{"atoms": "Al6–N5", "group": "NH₃(Al), which leaves", "length_ang": 5.612, "bond_order": 0, "charge": -0.8, "hydrogen_bonds_accepted": 0}, {"atoms": "Al6–O7", "group": "OH", "length_ang": 1.791, "bond_order": 0.54, "charge": -0.92, "hydrogen_bonds_accepted": 1}, {"atoms": "Al6–Cl8", "group": "Cl", "length_ang": 2.413, "bond_order": 0.55, "charge": -0.62, "hydrogen_bonds_accepted": 0}, {"atoms": "Al6–Cl9", "group": "Cl", "length_ang": 2.231, "bond_order": 0.71, "charge": -0.53, "hydrogen_bonds_accepted": 0}, {"atoms": "Al6–O11", "group": "OH", "length_ang": 1.78, "bond_order": 0.56, "charge": -0.94, "hydrogen_bonds_accepted": 1}, {"atoms": "Al6–O13", "group": "OH₂", "length_ang": 1.955, "bond_order": 0.34, "charge": -0.75, "hydrogen_bonds_accepted": 0}]}], "barrier": {"at_25_C_kJ_per_mol": {"ωB97M-V": 38.7, "PBE0-D3(BJ)": 37.7, "r²SCAN-D4": 37.2, "LC-ωPBE-D3(BJ)": 39.8, "ωB97M-V in C-PCM": 29.6}, "range_over_the_methods_kJ_per_mol": 10.2, "that_range_as_percent_of_ωB97M-V's_barrier": 26, "by_ωB97M-V_it_runs": "from the reactants' complex to saddle 1", "its_parts_by_ωB97M-V_kJ_per_mol": {"energy_in_a_vacuum": 25.2, "the_continuum": 31.2, "zero_point_energy": -14.4, "thermal_enthalpy": 2.1, "minus_T_times_entropy": -5.3}, "the_same_rise_by_the_structures'_B3LYP-D4_kJ_per_mol": 37.1}, "rates": [{"celsius": 25, "barrier_by_ωB97M-V_kJ_per_mol": 38.7, "log10_of_the_rate_per_second_with_1_mol_per_L_of_etchant": {"ωB97M-V": 6.0, "PBE0-D3(BJ)": 6.2, "r²SCAN-D4": 6.3, "LC-ωPBE-D3(BJ)": 5.8, "ωB97M-V in C-PCM": 7.6}}, {"celsius": 80, "barrier_by_ωB97M-V_kJ_per_mol": 38.0, "log10_of_the_rate_per_second_with_1_mol_per_L_of_etchant": {"ωB97M-V": 7.2, "PBE0-D3(BJ)": 7.4, "r²SCAN-D4": 7.5, "LC-ωPBE-D3(BJ)": 7.1, "ωB97M-V in C-PCM": 8.6}}], "net_reaction": {"about": "That bond's reaction with the neutral reagent, between separate molecules in the continuum with no explicit water, each at 1 mol/L but for water, which is pure. The form of [OH][Al]([OH])(<-[OH2])[NH][Al](<-[OH2])([Cl])[Cl] that is used has NH₂(Al)(Al) and OH(Al) in place of the named form's NH(Al)(Al) and OH₂(Al), since none was found that is clearly lower by ωB97M-V. The form of [NH2][Al]([OH])([OH])<-[OH2] that is used has NH₃(Al) and OH(Al) in place of the named form's NH₂(Al) and OH₂(Al), since none was found that is clearly lower by ωB97M-V. Against eight measured equilibria, ωB97M-V's net reactions are 28 kJ/mol (109%) too favourable for the four in which HF replaces a borate's OH, and 6 (47%) off on average for the rest.", "smiles": "O + [OH][Al]([OH])(<-[OH2])[NH][Al](<-[OH2])([Cl])[Cl] >> [NH2][Al]([OH])([OH])<-[OH2] + [OH][Al](<-[OH2])([Cl])[Cl]", "free_energy_at_25_C_kJ_per_mol": {"ωB97M-V": -27.9, "PBE0-D3(BJ)": -20.1, "r²SCAN-D4": -25.6, "LC-ωPBE-D3(BJ)": -22.8, "CCSD(T)": -30.3, "ωB97M-V in C-PCM": -21.4}, "energy_without_thermal_terms_by_ωB97M-V_kJ_per_mol": -2.8}, "starts_in_the_search": 12468, "series": ["MCl₂(H₂O)–NHM(OH)₂(H₂O), in which what changes is the element M", "AlCl₂(H₂O)–NHAl(OH)₂(H₂O) with each etchant"], "structures_ang": {"the separate cluster": ["O -1.028 2.633 0.180", "Al -0.189 1.245 -0.426", "O 0.377 1.184 -2.060", "O 1.226 1.068 0.761", "N -1.105 -0.417 -0.158", "Al -0.098 -1.999 0.186", "O 1.211 -1.407 1.197", "Cl -1.338 -3.459 1.192", "Cl 0.607 -2.786 -1.702", "H -1.687 3.067 -0.378", "H 0.851 1.942 -2.426", "H -1.715 -0.580 -0.970", "H 1.270 1.646 1.541", "H -1.755 -0.280 0.627", "H 1.995 -1.943 1.383", "H 1.378 0.087 1.054"], "the reactants' complex": ["O -0.531 -3.436 -0.178", "Al -0.287 -1.746 0.224", "O 1.367 -1.369 0.749", "O -1.422 -1.313 1.497", "N -0.534 -0.666 -1.339", "Al -0.957 1.221 -1.312", "O -1.492 2.323 -0.022", "Cl -3.255 0.636 -1.723", "Cl -0.589 2.071 -3.330", "O 0.874 1.631 -0.735", "O -1.269 1.221 2.471", "O 2.761 -0.223 -1.286", "O 1.405 1.153 1.832", "H -0.014 -3.806 -0.906", "H 1.814 -2.034 1.291", "H -2.346 -1.572 1.376", "H 1.604 1.061 -1.097", "H -1.271 -1.118 -1.889", "H 1.028 1.585 0.256", "H -2.449 2.457 -0.046", "H -1.371 0.272 2.202", "H 3.651 0.039 -1.007", "H -1.380 1.695 1.608", "H 0.499 1.222 2.220", "H 2.378 -0.722 -0.518", "H 0.320 -0.785 -1.898", "H 1.466 0.204 1.558"], "saddle 1": ["O 0.420 -1.379 1.080", "Al 0.337 -1.888 -0.693", "O -0.126 -3.578 -0.741", "O -0.983 -0.936 -1.397", "N 1.919 -1.258 -1.304", "Al 1.830 1.660 -0.335", "O 1.951 0.667 1.128", "Cl 3.658 1.664 -1.537", "Cl 1.750 3.733 0.476", "O 0.341 1.575 -1.246", "O -2.840 0.224 0.200", "O -1.784 2.786 -0.109", "O -1.835 -1.005 2.362", "H -0.422 -1.254 1.623", "H 0.546 -4.239 -0.526", "H -1.480 3.205 0.710", "H -1.346 -1.219 -2.247", "H 2.070 -1.036 -2.285", "H 1.995 1.152 1.965", "H 1.010 -0.549 1.196", "H -0.072 0.702 -1.416", "H -2.201 -0.223 -0.414", "H -2.559 1.168 0.173", "H 2.818 -1.494 -0.890", "H -0.961 2.403 -0.521", "H -1.751 -0.395 3.111", "H -2.286 -0.483 1.639"], "the products' complex": ["O -0.698 -1.525 3.084", "Al -0.293 -0.486 1.694", "O 1.125 0.590 1.668", "O -1.396 -0.530 0.269", "N -1.362 1.032 2.573", "Al 1.283 0.048 -2.278", "O 2.078 -1.125 -1.183", "Cl 3.336 1.309 -2.411", "Cl 1.306 -0.539 -4.430", "O 0.799 -1.960 0.872", "O 0.401 1.527 -1.825", "O -1.968 2.059 -0.689", "O -0.401 -0.908 -2.007", "H -0.296 -2.403 3.091", "H 1.908 0.279 1.196", "H 0.308 -2.760 0.628", "H -1.841 0.316 0.064", "H -0.958 1.305 3.473", "H -1.388 1.878 1.998", "H 3.009 -0.933 -1.004", "H 1.321 -1.671 0.040", "H -2.336 0.777 2.760", "H -1.103 1.880 -1.156", "H -0.378 -1.856 -2.203", "H -2.615 2.192 -1.397", "H -0.811 -0.803 -1.047", "H 0.970 2.307 -1.782"]}, "run_times": ["search by a learned potential (OrbMol-v2) plus a model of solvation (27 atoms): 573 s on 32 vCPUs (AMD EPYC).", "convergence of saddles, with the descents to their ends, by B3LYP-D4 in C-PCM water, in PySCF (27 atoms): 650 s on 16 vCPUs (AMD EPYC).", "relaxation of the lowest candidates by B3LYP-D4 in C-PCM water, in PySCF, 3 runs (27 atoms): 322 to 503 s each on 16 vCPUs (AMD EPYC).", "search by a learned potential (OrbMol-v2) plus a model of solvation, 10 runs (11 to 27 atoms): 48 to 945 s each on 16 vCPUs (AMD EPYC, Intel Xeon).", "vibrations by B3LYP-D4 in C-PCM water, in PySCF, 4 runs (27 atoms): 495 to 833 s each on 32 vCPUs (AMD EPYC).", "def2-TZVPD single points in PySCF, in four functionals in SMD water, and in ωB97M-V also in C-PCM and a vacuum, 4 runs (27 atoms): 675 to 753 s each on 8 vCPUs (AMD EPYC, Intel Xeon).", "relaxation of the lowest candidates by B3LYP-D4 in C-PCM water, in PySCF (16 atoms): 231 s on 8 vCPUs (AMD EPYC).", "vibrations by B3LYP-D4 in C-PCM water, in PySCF (16 atoms): 343 s on 16 vCPUs (AMD EPYC).", "relaxation of the lowest candidates by B3LYP-D4 in C-PCM water, in PySCF, 4 runs (3 to 11 atoms): 17 to 121 s each on 4 vCPUs (AMD EPYC).", "vibrations by B3LYP-D4 in C-PCM water, in PySCF, 4 runs (3 to 11 atoms): 7 to 144 s each on 4 vCPUs (AMD EPYC, Intel Xeon).", "search by a learned potential (OrbMol-v2) plus a model of solvation, 2 runs (3 to 8 atoms): 10 to 163 s each on 4 vCPUs (AMD EPYC).", "def2-TZVPD single points in PySCF, in four functionals in SMD water, and in ωB97M-V also in C-PCM and a vacuum, 5 runs (3 to 16 atoms): 18 to 357 s each on 4 vCPUs (AMD EPYC)."]}